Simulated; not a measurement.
{"formula": "La2NiPdCu", "space_group": "P2_1/m", "property": "optical response and colour of a metal", "method": {"name": "r²SCAN", "program": "dft", "known_error": "In our tests on 21 metals, its reflectance near 633 nm missed the measured one by 4 percentage points in the median, but by 19 to 28 in copper, TiN and AuAl₂, and in an earlier test by 38 in VN."}, "notes": ["The spectrum is that of independent particles, without local fields or spin–orbit coupling. The free electrons' damping isn't calculated, but taken as 0.1 eV. The transitions between bands are smeared by 0.1 eV, and their lifetimes, which would smooth peaks and dips, are left out.", "A reflectance is a flat surface's at normal incidence, and the colour is that of its mirror reflection in daylight. They and ε are means over polarisations. The film is free-standing and has that mean ε, and the sunlight is AM1.5G. The sphere is far smaller than the wavelength, and a value for a range is a mean over photon energy.", "r²SCAN puts the filled d bands of Cu too high, so any transitions from them begin too low, in a true metal by some tenths of an eV. r²SCAN misplaces the f levels of La, so the transitions from or to them are unreliable.", "The lowest plasmon is taken as the first energy at which ε₁ rises through zero with an ε₂ under 2, or under 5 if that zero is sharp. The strongest peak of energy loss can lie far higher. Over 8 eV ε₁ often grazes zero, so the plasmon can be many eV wide, and another zero could have counted. Its energy hasn't been tested against measurement."], "structure": {"cell": {"a": 7.35, "b": 4.183, "c": 7.744, "beta": 113.42}, "sites": [["La", "2e", 0.0394, 0.25, 0.2101], ["La", "2e", 0.6262, 0.25, 0.3457], ["Ni", "2e", 0.0763, 0.25, 0.5907], ["Pd", "2e", 0.6746, 0.25, 0.8466], ["Cu", "2e", 0.3429, 0.25, 0.9309]], "relaxed_in": "r²SCAN", "starting_structure": "a calculated one from the Alexandria database"}, "values": {"unscreened_plasma_energy_of_free_electrons_eV": 3.04, "least_unscreened_plasma_energy_over_polarisations_eV": 2.66, "polarisation_of_plasmon_and_onset": "in the direction in which the crystal conducts best", "lowest_plasmon_eV": 10.97, "interband_onset_eV": null, "reflectance_percent": {"450 nm": 50, "550 nm": 51, "633 nm": 52, "650 nm": 52}, "permittivity_at_633_nm": {"ε1": -0.13, "ε2": 18}, "interband_ε2": {"0.5 eV": 75, "0.75 eV": 51, "1 eV": 33, "1.25 eV": 26, "1.5 eV": 22, "2 eV": 17, "3 eV": 12, "5 eV": 6.7}, "plasmonic_quality_−ε1/ε2_at_633_nm": 0.01, "colour_CIELAB": {"L*": 77, "a*": -1, "b*": 1, "C*": 2}, "sunlight_absorbed_by_an_opaque_piece_percent": 43, "daylight_through_a_10_nm_film_percent": 26, "width_of_hyperbolic_range_eV": 0.0, "absorption_of_a_small_sphere_in_water_um2_per_um3": {"400 to 700 nm": 17, "700 to 1350 nm": 6.0}, "mean_interband_ε2_from_800_to_2500_nm": 39}, "ground_state": {"method": "r²SCAN", "program": "dft", "energy_above_hull_meV_per_atom": 44, "magnetic_order": "none"}, "notes_on_the_results": {"notes": ["The free electrons' plasma energy is 3.04 eV (3.5 along b, 2.9 at 41° from a and 2.7 at 17° from c). The plasmon is given for light polarised in the direction in which the crystal conducts best. With the transitions between bands, the lowest plasmon lies at 10.97 eV, where that polarisation's ε₁ rises through zero and ε₂, with the free electrons' part, is 1.2.", "For light polarised in the direction in which the crystal conducts best, the ε₂ of the transitions between bands is already over 1 at 0.3 eV, the lowest energy that is looked at, so no onset is given. A clear window, in which it stays under 1 just above the plasmon, is looked for only where the plasmon lies under 5 eV.", "At 633 nm, by axis, ε is −1.4 + 19i along b, −1.1 + 16i at 55° from c and 2.1 + 17i at 31° from a. Depending on the polarisation, the reflectance runs from 50 to 54%, a contrast of 4 points.", "The absorption of a small sphere of it in water has no strong, clear peak between 0.5 and 5 eV, but rises to 80 μm² per μm³ by 5 eV. The sphere's plasmon needs ε₁ near −3.5 and a small ε₂.", "From 1.57 eV to 2.52 eV, ε₁ is negative for one polarisation and positive for another, and that is the widest of several such stretches. But to count as hyperbolic it has to be larger in size than ε₂ in both, and no such range is 0.05 eV wide. Within that stretch it comes nearest at 1.72 eV, where ε is −2.7 + 17i at 42° from c and 2.8 + 19i at 19° from a."]}, "run_times": {"this_property": ["r²SCAN single point with independent-particle optics (10 atoms, 288 k-points, 208 bands, k·p interpolation between the k-points): 2.4 min on 16 vCPUs (Intel Xeon)."]}}